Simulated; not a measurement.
{"formula": "MnCoRuSn", "space_group": "F-43m", "property": "magnetic ground state among collinear orders", "method": {"name": "r²SCAN", "program": "dft", "known_error": "On metals of V to Ni other than oxides and halides in our tests, it told rightly whether a magnet has a net moment or is an antiferromagnet in 82 of 96, made strong magnets' net moments 14% too large on average, and gave moments to 13 of 22 that have no magnetic order. Its competing phases and elements may have used any of our builds. Put on one zero, their energies agreed within 0.13 meV per atom in nine of ten, but about one magnetic run in fifty ended in another state."}, "notes": ["The moments are spins alone, and a site's is that within a sphere whose radius is about 0.4 of its atom's shortest bond.", "The values with spin–orbit coupling rest on a further run, with no atom moved and the spins started along c. All the others leave it out.", "r²SCAN puts the magnetic metals Cr, Fe and Co too low in energy beside many of their compounds, so one that has been made can seem unstable, most of all where that element is among its competing phases.", "Plain r²SCAN's moments in the antiferromagnetic metals that we tested were about right where the measured ones are large, but 1 to 2 μB too high where those are about 2 μB or less. Plain r²SCAN also gives moments, small or large, to many metals that have no magnetic order."], "caution": "Some of these results are doubtful; see the notes after them.", "structure": {"cell": {"a": 6.145}, "sites": [["Mn", "4a", 0, 0, 0], ["Co", "4c", 0.25, 0.25, 0.25], ["Ru", "4d", 0.75, 0.75, 0.75], ["Sn", "4b", 0.5, 0.5, 0.5]], "relaxed_in": "r²SCAN", "starting_structure": "a calculated one from the Open Quantum Materials Database"}, "values": {"magnetic_order": "antiferromagnetic", "kind_of_order_is_decided_in_this_method": true, "net_moment_μB_per_formula_unit": 0.0, "site_moments_μB": {"Mn": [3.7, -3.7], "Co": [1.45, -1.45], "Ru": [0.13, -0.13]}, "with_spin_orbit": {"sizes_of_spin_moments_μB": {"Mn": 3.7, "Co": 1.44}}, "without_it_on_the_same_k_points": {"sizes_of_spin_moments_μB": {"Mn": 3.7, "Co": 1.44}}, "list_of_orders": [{"order": "the ground state's order (spins opposed in 1/4 of the Co–Mn pairs at 2.65 Å and half of the Co–Co pairs at 4.32 Å)", "energy_meV_per_magnetic_atom": -32}, {"order": "parallel spins", "energy_meV_per_magnetic_atom": 0}, {"order": "spins opposed in 1/4 of the Co–Mn pairs at 2.65 Å and none of the Co–Co pairs at 4.32 Å", "energy_meV_per_magnetic_atom": 10.4}]}, "ground_state": {"method": "r²SCAN", "program": "dft", "energy_above_hull_meV_per_atom": 39}, "notes_on_the_results": {"notes": ["By their coarse meshes of k-points, the list's energies can be several meV off.", "Spins are opposed in 1/4 of the Co–Mn pairs at 2.66 Å.", "This is the lowest state found from seven collinear starts. The list's distances and energies, per Mn or Co atom, are from rougher runs with fewer k-points, on the structure relaxed from parallel spins. With the two compared states relaxed and with the full k-points, this state lies 43 meV per Mn or Co atom below parallel spins. The list leaves out further states, from +80 up.", "In its magnetic order, a distortion shifts atoms by up to 0.04 Å, which is averaged out in the structure that is given."]}}